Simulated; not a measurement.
{"formula": "Ce2U2O7", "space_group": "Fd-3m", "property": "relaxed structure and formation energy", "method": {"name": "r²SCAN+U (U = 1 eV on Ce and 1 eV on uranium)", "program": "dft", "known_error": "On oxides and halides of Ce and uranium in our tests, it missed measured formation enthalpies by 0.04 eV per atom on average."}, "notes": ["A learned potential took the relaxation's first steps, and DFT finished it. No distortion of lower symmetry was looked for, except any that an order of spins or orbitals brings, so the crystal may be unstable against one.", "The values with spin–orbit coupling rest on a further run, with no atom moved and the spins started along c. All the others leave it out.", "The hull is built from a list of measured and predicted phases of these elements, in the same method. Most of those were relaxed by a learned potential and then loosely by DFT, which in a few left the potential's cell as it was.", "The energies of the metals with a U, and of O₂, F₂ and Cl₂, each have a shift that is fitted to measured formation enthalpies.", "A label such as O1 counts that element's sites, in the structure's order.", "The formation energy is relative to Ce's fitted energy, uranium's fitted energy and O₂'s fitted energy.", "Our list of phases has no other structure of this formula, so none was compared.", "The moments on uranium are the spins alone, without the orbital moment, which opposes the spin and is usually as large or larger. The real moments on uranium, and their order, may be quite different, or they may vanish.", "Uranium has no stable isotope, so this crystal is radioactive.", "The formation energy isn't corrected for spin–orbit coupling.", "r²SCAN+U can choose the wrong magnetic order, or give one to a crystal that really has none."], "caution": "Some of these results are doubtful; see the notes after them.", "values": {"formation_energy_eV_per_atom": -3.704, "energy_above_hull_meV_per_atom": 46, "band_gap_eV": 0.0, "states_at_fermi_level_per_eV_per_atom": 0.017, "unenhanced_sommerfeld_coefficient_mJ_per_K2_per_mol_of_atoms": 0.04, "density_g_per_cm3": 8.33, "volume_Å3_per_atom": 15.74, "magnetic_order": "ferromagnetic", "kind_of_order_is_decided_in_this_method": false, "net_moment_μB_per_formula_unit": 6.0, "band_gap_with_spin_orbit_eV": 0.0, "states_at_fermi_level_with_spin_orbit_per_eV_per_atom": 0.06, "dimensions_of_bonding": 3, "is_polar": false, "nearest_neighbours_Å": {"U–O": 2.25, "Ce–O": 2.41}, "neighbours": {"Ce": "8 O (2 at 2.41 and 6 at 2.61 Å) [CeO₈ cube]", "U": "6 O at 2.25 Å [UO₆ octahedron, angles 78 to 102°]", "O1": "4 Ce at 2.41 Å", "O2": "2 U at 2.25 Å (122° apart) and 2 Ce at 2.61 Å"}, "shortest_distances_of_other_pairs_Å": {"Ce–Ce": 3.94, "Ce–U": 3.94, "U–U": 3.94}, "lowest_mixture_of_other_formulas": [{"formula": "Ce4U3O12", "space_group": "P1", "share_of_atoms": 0.864, "formation_energy_eV_per_atom": -3.759, "structure_is_from": "our own calculations"}, {"formula": "UO2", "space_group": "Cmce", "share_of_atoms": 0.136, "formation_energy_eV_per_atom": -3.696, "structure_is_from": "our own calculations"}], "energy_above_that_mixture_meV_per_atom": 46}, "structure": {"origin_choice": 2, "cell": {"a": 11.146}, "sites": [["Ce", "16c", 0, 0, 0], ["U", "16d", 0.5, 0.5, 0.5], ["O", "8a", 0.125, 0.125, 0.125], ["O", "48f", 0.403, 0.125, 0.125]], "relaxed_in": "r²SCAN+U (U = 1 eV on Ce and 1 eV on uranium)", "before_relaxation": {"source": "a calculated one from the Alexandria database", "left_out_as_compressed": true, "compared_with": "the relaxed cell, which is over 3% larger"}}, "notes_on_the_results": {"notes": ["The states at the Fermi level are averaged over about 0.1 eV. The mesh of k-points doesn't resolve so few, so they and the Sommerfeld coefficient are only rough.", "Through its 8 O, Ce shares edges with 6 Ce and 6 U. Through its 6 O, U shares edges with 6 Ce, and corners with 6 U (U–O–U 122°).", "The magnetic order is undecided, since the lowest states are too close to rank with confidence.", "An order of the f orbitals shifts atoms by up to 0.02 Å, which is averaged out in the structure that is given.", "Occupations of the f shells' natural orbitals, out of 1 for each spin, with U = 1 eV on Ce and 1 eV on uranium: Ce, majority 0.98, 0.05, 0.02 × 3, 0.01 × 2 and minority 0.04, 0.02, 0.01 × 5; U, majority 0.98, 0.95, 0.17, 0.13, 0.09, 0.06, 0.04 and minority 0.13, 0.09 × 2, 0.05, 0.04, 0.03, 0.00. These 5f orbitals are found without spin–orbit coupling, which would mix them, so the real states are combinations of them.", "The electrons with a U may settle in several states, and this is the lowest that a search found in this cell. The orbitals with a U have less symmetry than the starting structure, and the atoms were free to follow. The moment on Ce is the spin alone, without the orbital moment, which opposes the spin and is usually larger.", "Any gap is under 0.05 eV, as the valence and conduction bands touch or nearly do. They are at most 0.01 eV apart.", "With spin–orbit coupling it has no gap, as the valence and conduction bands, of both spins together, overlap by at least 0.03 eV. Without it there is none, as they touch.", "The crystal comes out as a metal with its U, which suits insulators: a U favours moments, and an order of charges or orbitals that would open a gap can be missed."]}, "run_times": {"relaxation_and_ground_state": ["The learned potential PET-OMat, first guess at the structure, which DFT may not use (22 atoms): 11 s on 4 vCPUs (AMD EPYC).", "r²SCAN+U single point, 10 runs (22 atoms): from 57 s (16 k-points, spin-polarised, light settings) to 2.6 min (3×3×3 k-mesh, spin-polarised) on 4 vCPUs (Intel Xeon), summing to 16 min.", "r²SCAN+U single point, 22 runs (light settings): from 33 s (22 atoms, 75 k-points, spin-polarised) to 9.0 min (44 atoms, 32 k-points, spin-polarised) on 16 vCPUs, summing to 40 min.", "r²SCAN+U search for the lowest filling of the orbitals, 3 runs (22 atoms, 2×2×2 k-mesh, spin-polarised, light settings): 77 s to 25 min each on 4 vCPUs (Intel Xeon), summing to 35 min.", "r²SCAN+U relaxation, 5 runs (22 atoms, spin-polarised): from 3.4 min (5×5×5 k-mesh, 4 steps) to 6.7 min (5×5×5 k-mesh, 7 steps) on 16 vCPUs (Intel Xeon), summing to 28 min.", "r²SCAN+U relaxation, 2 runs (spin-polarised): 40 min (22 atoms, 432 k-points, 5 steps) and 3.5 h (44 atoms, 216 k-points, 7 steps) on 32 vCPUs.", "r²SCAN+U relaxation, with its SCF unconverged (22 atoms, 432 k-points, spin-polarised, 5 steps): 81 min on 16 vCPUs (Intel Xeon).", "r²SCAN+U single point with band energies, 4 runs (22 atoms, 432 k-points, spin-polarised): from 2.7 min (bands at 11 k-points) to 3.9 min (bands at 215 k-points) on 16 vCPUs (Intel Xeon), summing to 13 min.", "r²SCAN+U single point with density of states (22 atoms, 75 k-points, 600-point k-mesh for the density of states, spin-polarised): 91 s on 16 vCPUs (Intel Xeon).", "r²SCAN+U+SOC single point with density of states (22 atoms, 75 k-points, 600-point k-mesh for the density of states): 20 min on 16 vCPUs (Intel Xeon).", "r²SCAN+U+SOC single point with band energies, 2 runs (22 atoms, 75 k-points): 23 min (bands at 14 k-points) and 46 min (with a search for the band edges over many further k-points) on 16 vCPUs (Intel Xeon).", "Together these used 204 vCPU-hours."]}}